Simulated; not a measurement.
{"formula": "HfZr3O8", "space_group": "P1", "property": "relaxed structure and formation energy", "method": {"name": "r²SCAN", "program": "dft", "known_error": "On oxides and halides in our tests, it missed measured formation enthalpies by 0.07 eV per atom and volumes by 1% on average. Its competing phases and elements may have used one too. Put on one zero, their energies agreed within 0.13 meV per atom in nine of ten, but about one magnetic run in fifty ended in another state."}, "notes": ["A learned potential took the relaxation's first steps, and DFT finished it. No distortion of lower symmetry was looked for, except any that an order of spins or orbitals brings, so the crystal may be unstable against one.", "The values with spin–orbit coupling rest on a further run, with no atom moved. All the others leave it out.", "The hull is built from a list of measured and predicted phases of these elements, in the same method. Most of those were relaxed by a learned potential and then loosely by DFT, which in a few left the potential's cell as it was.", "In our tests the cohesive energies of 22 transition metals missed by 0.4 eV per atom on average, and a compound carries its elements' errors in proportion.", "A label such as Zr1 counts that element's sites, in the structure's order.", "The formation energy is relative to hcp Hf, ω-Zr (lower in r²SCAN than its usual form) and O₂ molecules.", "Our list of phases has no other structure of this formula, so none was compared.", "The gap in r²SCAN is typically 20 to 30% too narrow, by our tests."], "values": {"formation_energy_eV_per_atom": -3.739, "energy_above_hull_meV_per_atom": 18, "cohesive_energy_eV_per_atom": 7.59, "band_gap_eV": 4.43, "gap_is_direct": false, "least_direct_gap_eV": 4.62, "density_g_per_cm3": 7.09, "volume_Å3_per_atom": 11.33, "magnetic_order": "none", "formation_energy_with_spin_orbit_eV_per_atom": -3.738, "band_gap_with_spin_orbit_eV": 4.42, "least_direct_gap_with_spin_orbit_eV": 4.61, "dimensions_of_bonding": 3, "is_polar": true, "nearest_neighbours_Å": {"Hf–O": 2.03, "Zr–O": 2.04}, "neighbours": {"Hf": "7 O at 2.03 to 2.25 Å", "Zr1, Zr2 and Zr3": "7 O at 2.04 to 2.27 Å", "O1, O2 and O3": "2 Zr at 2.04 to 2.17 Å and 1 Hf at 2.03 to 2.14 Å", "O4": "3 Zr (1 at 2.04, 1 at 2.15 and 1 at 2.16 Å)", "O5 and O8": "3 Zr at 2.13 to 2.27 Å and 1 Hf at 2.11 to 2.13 Å", "O6 and O7": "3 Zr at 2.13 to 2.27 Å and 1 Hf at 2.24 to 2.25 Å"}, "shortest_distances_of_other_pairs_Å": {"Hf–Zr": 3.43, "Zr–Zr": 3.44}, "lowest_mixture_of_other_formulas": [{"formula": "ZrO2", "space_group": "P2_1/c", "share_of_atoms": 0.75, "formation_energy_eV_per_atom": -3.742, "structure_is_from": "the Materials Project"}, {"formula": "HfO2", "space_group": "P2_1/c", "share_of_atoms": 0.25, "formation_energy_eV_per_atom": -3.802, "structure_is_from": "the Materials Project"}], "energy_above_that_mixture_meV_per_atom": 18}, "structure": {"cell": {"a": 5.062, "b": 5.088, "c": 5.276, "alpha": 89.92, "beta": 89.98, "gamma": 89.85}, "sites": [["Hf", "1a", 0, 0, 0], ["Zr", "1a", 0.0015, 0.4996, 0.5627], ["Zr", "1a", 0.534, 0.9992, 0.501], ["Zr", "1a", 0.5339, 0.4999, 0.0624], ["O", "1a", 0.1996, 0.8585, 0.6688], ["O", "1a", 0.2, 0.3551, 0.8999], ["O", "1a", 0.3337, 0.8597, 0.1672], ["O", "1a", 0.3392, 0.361, 0.4006], ["O", "1a", 0.732, 0.7508, 0.8025], ["O", "1a", 0.7329, 0.2495, 0.7626], ["O", "1a", 0.8059, 0.7519, 0.3005], ["O", "1a", 0.807, 0.2502, 0.261]], "relaxed_in": "r²SCAN", "before_relaxation": {"source": "an ordered model of a disordered alloy, made by putting other elements into a structure from the Materials Project or the Crystallography Open Database and relaxing it with the learned potential PET-OMat", "space_group": "P1", "cell": {"a": 5.085, "b": 5.122, "c": 5.302, "alpha": 89.89, "beta": 89.99, "gamma": 89.84}, "sites": [["Hf", "1a", 0, 0, 0], ["Zr", "1a", 0.0017, 0.4997, 0.5644], ["Zr", "1a", 0.5335, 0.999, 0.5013], ["Zr", "1a", 0.5336, 0.4998, 0.0641], ["O", "1a", 0.2021, 0.8543, 0.672], ["O", "1a", 0.2031, 0.35, 0.8992], ["O", "1a", 0.3302, 0.8555, 0.1697], ["O", "1a", 0.3364, 0.3566, 0.4002], ["O", "1a", 0.733, 0.7508, 0.8044], ["O", "1a", 0.7346, 0.2489, 0.7629], ["O", "1a", 0.8048, 0.7521, 0.3017], ["O", "1a", 0.8062, 0.2498, 0.2608]]}}, "notes_on_the_results": {"notes": ["Through its 7 O, Hf shares edges with 6 Zr, and corners with 6 Zr. Through its 7 O, each Zr shares edges with 2 Hf and 4 Zr, and corners with 2 Hf and 4 Zr.", "No moments survive from a start with parallel spins.", "The band gap is indirect, from Γ to a point near k = (−0.44, 0.39, 0.27). The least direct gap lies at a point near k = (0.5, 0.01, 0.07). Here k is in the reciprocal axes of the conventional cell."]}, "run_times": {"relaxation_and_ground_state": ["The learned potential PET-MAD, first guess at the structure, which DFT may not use (12 atoms): 9 s on 4 vCPUs (Intel Xeon).", "r²SCAN single point, 3 runs (12 atoms): from 6 s (48 k-points) to 50 s (288 k-points) on 4 vCPUs, summing to 75 s.", "r²SCAN relaxation (12 atoms, 90 k-points, 5 steps): 21 s on 4 vCPUs (Intel Xeon 6975P-C).", "r²SCAN single point with band energies, 3 runs (12 atoms, 72 k-points): from 13 s (bands at 15 k-points) to 52 s (bands at 215 k-points) on 4 vCPUs (Intel Xeon), summing to 89 s.", "r²SCAN+SOC single point with band energies (12 atoms, 48 k-points, bands at 16 k-points): 10 s on 16 vCPUs (AMD EPYC).", "Together these used 16 vCPU-minutes."]}}